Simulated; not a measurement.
{"formula": "Zr4CoRu3", "space_group": "P4/mmm", "property": "optical response and colour of a metal", "method": {"name": "r²SCAN", "program": "dft", "known_error": "In our tests on 21 metals, its reflectance near 633 nm missed the measured one by 4 percentage points in the median, but by 19 to 28 in copper, TiN and AuAl₂, and in an earlier test by 38 in VN."}, "notes": ["The spectrum is that of independent particles, without local fields or spin–orbit coupling. The free electrons' damping isn't calculated, but taken as 0.1 eV. The transitions between bands are smeared by 0.1 eV, and their lifetimes, which would smooth peaks and dips, are left out.", "A reflectance is a flat surface's at normal incidence, and the colour is that of its mirror reflection in daylight. They and ε are means over polarisations. The film is free-standing and has that mean ε, and the sunlight is AM1.5G. The sphere is far smaller than the wavelength, and a value for a range is a mean over photon energy. The dip is the lowest clear local minimum from 390 to 750 nm, and its place is only rough.", "These are the figures of the magnetic order that is given, and can change much with that order. The plasma energy and colour can be far off if the moments are false.", "The lowest plasmon is taken as the first energy at which ε₁ rises through zero with an ε₂ under 2, or under 5 if that zero is sharp. The strongest peak of energy loss can lie far higher. Over 8 eV ε₁ often grazes zero, so the plasmon can be many eV wide, and another zero could have counted. Its energy hasn't been tested against measurement.", "The remaining notes are on the crystal's structure and ground state.", "r²SCAN puts the magnetic metals Cr, Fe and Co too low in energy beside many of their compounds, so one that has been made can seem unstable, most of all where that element is among its competing phases.", "r²SCAN can give a metal moments that are too large, or that the real one lacks, and can choose the wrong order."], "values": {"unscreened_plasma_energy_of_free_electrons_eV": 4.1, "least_unscreened_plasma_energy_over_polarisations_eV": 3.41, "polarisation_of_plasmon_and_onset": "across c", "lowest_plasmon_eV": 12.83, "interband_onset_eV": null, "reflectance_percent": {"450 nm": 49, "550 nm": 49, "633 nm": 51, "650 nm": 52}, "permittivity_at_633_nm": {"ε1": 5.9, "ε2": 22}, "dip_in_reflectance": {"wavelength_nm": 460, "reflectance_percent": 49}, "interband_ε2": {"0.5 eV": 36, "0.75 eV": 24, "1 eV": 24, "1.25 eV": 26, "1.5 eV": 25, "2 eV": 21, "3 eV": 20, "5 eV": 13}, "colour_CIELAB": {"L*": 76, "a*": 1, "b*": 0, "C*": 1}, "sunlight_absorbed_by_an_opaque_piece_percent": 46, "daylight_through_a_10_nm_film_percent": 22, "width_of_hyperbolic_range_eV": 0.0, "absorption_of_a_small_sphere_in_water_um2_per_um3": {"400 to 700 nm": 10, "700 to 1350 nm": 4.7}, "mean_interband_ε2_from_800_to_2500_nm": 26}, "structure": {"cell": {"a": 3.242, "c": 13.048}, "sites": [["Zr", "2g", 0, 0, 0.1227], ["Zr", "2g", 0, 0, 0.3742], ["Co", "1c", 0.5, 0.5, 0], ["Ru", "1d", 0.5, 0.5, 0.5], ["Ru", "2h", 0.5, 0.5, 0.2493]], "relaxed_in": "r²SCAN", "starting_structure": "a calculated one from the Alexandria database"}, "ground_state": {"method": "r²SCAN", "program": "dft", "energy_above_hull_meV_per_atom": 7, "magnetic_order": "ferromagnetic"}, "notes_on_the_results": {"notes": ["The free electrons' plasma energy is 4.10 eV (4.4 across c and 3.4 along c). The plasmon is given for light polarised across c, where the crystal conducts best. That polarisation's ε₁ first rises through zero at 0.95 eV, but with an ε₂ of 25 that is too damped to count as a plasmon. The lowest zero that is sharp, or has little loss, is the plasmon at 12.83 eV.", "For light polarised across c, the ε₂ of the transitions between bands is already over 1 at 0.3 eV, the lowest energy that is looked at, so no onset is given. A clear window, in which it stays under 1 just above the plasmon, is looked for only where the plasmon lies under 5 eV.", "The absorption of a small sphere of it in water has no strong, clear peak between 0.5 and 5 eV, but rises to 40 μm² per μm³ by 5 eV. The sphere's plasmon needs ε₁ near −3.5 and a small ε₂.", "From 0.80 eV to 0.95 eV, ε₁ is negative for one polarisation and positive for another, and that is the widest of several such stretches. But to count as hyperbolic it has to be larger in size than ε₂ in both, and no such range is 0.05 eV wide. Within that stretch it comes nearest at 0.86 eV, where ε is −5.7 + 26i across c and 5.5 + 26i along c."]}, "run_times": {"this_property": ["r²SCAN single point with independent-particle optics (8 atoms, 1,024 k-points, 140 bands, k·p interpolation between the k-points, spin-polarised): 85 s on 16 vCPUs (AMD EPYC)."]}}